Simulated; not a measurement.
{"formula": "Ca2Ga2Sn2O9", "space_group": "Pbcn", "property": "spin–orbit splittings at the band edges", "method": {"name": "r²SCAN with spin–orbit coupling", "program": "dft", "known_error": "In our tests on 11 semiconductors with no atom heavier than tellurium, r²SCAN's split-off energies were typically 5% under the measured ones (in Carrier and Wei, arXiv:cond-mat/0403409), while its gaps are usually too narrow, and its spin splittings have had only one test against measurement (Sakano et al., arXiv:1205.3005)."}, "notes": ["The bands, and so the gap, were made self-consistent with spin–orbit coupling, with no atom moved.", "The crystal has an inversion, which with time reversal keeps every level twofold, so no band's spins are split.", "The remaining notes are on the crystal's structure and ground state.", "The gap in r²SCAN is typically 20 to 30% too narrow, by our tests."], "values": {"r²SCAN_gap_without_the_coupling_eV": 3.18, "r²SCAN_gap_with_the_coupling_eV": 3.18, "valence_top_at": "Γ", "conduction_bottom_at": "Γ", "valence_spin_splitting_meV": 0, "valence_spin_splitting_coefficient_α_eV_Å": 0, "conduction_spin_splitting_meV": 0, "conduction_spin_splitting_coefficient_α_eV_Å": 0}, "structure": {"cell": {"a": 8.975, "b": 5.558, "c": 15.225}, "sites": [["Ca", "8d", 0.0693, 0.1359, 0.1481], ["Ga", "8d", 0.1525, 0.3101, 0.5262], ["Sn", "8d", 0.1557, 0.3636, 0.8324], ["O", "4c", 0, 0.4788, 0.25], ["O", "8d", 0.0237, 0.2143, 0.9251], ["O", "8d", 0.1582, 0.3115, 0.4048], ["O", "8d", 0.1679, 0.0348, 0.7722], ["O", "8d", 0.2232, 0.4159, 0.0768]], "relaxed_in": "r²SCAN", "starting_structure": "a guess, made by putting other elements into another crystal's structure, and relaxing or resizing it with learned potentials"}, "ground_state": {"method": "r²SCAN", "program": "dft", "energy_above_hull_meV_per_atom": 0, "magnetic_order": "none"}, "notes_on_the_results": {"notes": ["Without the coupling, neither edge is a threefold level that lies clear of the other bands, so no split-off energy is given."]}, "run_times": {"this_property": ["r²SCAN+SOC single point with band energies (60 atoms, 12 k-points, with a search for the band edges over many further k-points): 49 s on 16 vCPUs (AMD EPYC)."]}}